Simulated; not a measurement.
{"formula": "Zr4Pt2N", "space_group": "Fd-3m", "property": "phonon spectrum", "method": {"name": "harmonic phonons by finite displacements in r²SCAN", "program": "The DFT code for the forces and phonopy 4.13 for the interpolation, with our own scripts for the force constants and sums", "known_error": "In our tests on crystals that r²SCAN makes metals without moments, the entropy at 298 K was typically 2% from the measured one and at worst 13% too low (13 crystals), the highest optical frequency at Γ, without any longitudinal shift, typically 4% and at worst 14% (14), and the zone's boundary wasn't tested."}, "notes": ["The force constants are from frozen waves at 3 distinct wavevectors, on a superlattice that is at least 17 Å across. The softest waves were calculated again with more k-points.", "The electrons are smeared by 0.15 eV, which weakens any anomaly that comes from the Fermi surface.", "The sums over the modes are given whether or not the crystal survives to each temperature, and leave out anharmonicity, thermal expansion and the electrons' part.", "The k-points can move a metal's low modes far: in our tests a denser mesh raised one by half in one metal, and made a large imaginary one real in another.", "An instability that the Fermi surface causes between the calculated wavevectors could be missed, as could a weak one to a uniform strain.", "The Debye temperature is that of a Debye spectrum with the same mean frequency, and can lie far from the usual one, which rests on the sound waves.", "The dispersion's lines are in the reciprocal axes of the conventional cell, and run from Γ up to the wave that doubles the primitive cell. A point with * is interpolated, which is least sure for the lowest branches, and can make a real mode imaginary.", "The values leave out spin–orbit coupling."], "values": {"has_imaginary_modes": false, "highest_frequency_cm-1": 474, "optical_frequencies_at_gamma_cm-1": [47, 47, 47, 80, 81, 81, 87, 87, 87, 91, 91, 91, 95, 95, 95, 101, 101, 113, 113, 113, 113, 113, 113, 119, 125, 125, 125, 129, 129, 129, 129, 129, 155, 155, 161, 161, 161, 162, 162, 162, 169, 169, 169, 173, 173, 173, 182, 182, 182, 188, 207, 207, 207, 209, 209, 217, 217, 217, 220, 227, 227, 227, 229, 229, 229, 235, 240, 240, 240, 409, 409, 409, 409, 409, 409, 459, 460, 460, 460, 474, 474], "frequencies_at_zone_boundary_cm-1": {"X": [18, 18, 61, 61, 62, 62, 85, 85, 89, 89, 89, 89, 93, 93, 98, 98, 98, 98, 101, 101, 111, 111, 114, 114, 115, 115, 129, 129, 129, 129, 134, 134, 141, 141, 142, 142, 148, 148, 151, 151, 158, 158, 170, 170, 170, 170, 176, 176, 179, 179, 179, 179, 180, 180, 204, 204, 204, 204, 208, 208, 209, 209, 222, 222, 225, 225, 240, 240, 241, 241, 253, 253, 412, 412, 427, 427, 436, 436, 445, 445, 447, 447, 466, 466], "L": [35, 35, 52, 62, 62, 66, 66, 67, 87, 91, 92, 92, 92, 93, 93, 97, 97, 101, 101, 102, 107, 109, 109, 110, 117, 117, 127, 130, 130, 134, 134, 138, 138, 140, 140, 144, 144, 145, 150, 159, 159, 162, 162, 170, 170, 172, 174, 174, 178, 182, 184, 184, 185, 185, 188, 202, 203, 209, 210, 210, 214, 214, 220, 228, 228, 236, 236, 236, 244, 244, 244, 245, 409, 412, 412, 429, 434, 434, 443, 446, 446, 462, 469, 469]}, "dispersion_cm-1": {"(ζ, 0, 0)": {"ζ = 0": [0, 0, 0, 47, 47, 47, 80, 81, 81, 87, 87, 87, 91, 91, 91, 95, 95, 95, 101, 101, 113, 113, 113, 113, 113, 113, 119, 125, 125, 125, 129, 129, 129, 129, 129, 155, 155, 161, 161, 161, 161, 161, 161, 169, 169, 169, 173, 173, 173, 182, 182, 182, 188, 207, 207, 207, 209, 209, 217, 217, 217, 220, 227, 227, 227, 229, 229, 229, 235, 240, 240, 240, 409, 409, 409, 409, 409, 409, 459, 460, 460, 460, 474, 474], "ζ = 1/2*": [24, 24, 47, 47, 54, 67, 69, 83, 84, 87, 87, 89, 91, 91, 96, 96, 97, 97, 99, 105, 109, 109, 112, 115, 115, 115, 124, 126, 127, 127, 132, 132, 138, 138, 143, 146, 148, 148, 150, 154, 154, 156, 160, 171, 171, 173, 174, 174, 180, 180, 186, 191, 191, 200, 200, 201, 203, 208, 209, 209, 214, 217, 222, 223, 223, 231, 236, 240, 240, 241, 246, 246, 411, 411, 416, 416, 418, 421, 452, 455, 455, 462, 466, 471], "ζ = 1": [18, 18, 61, 61, 62, 62, 85, 85, 89, 89, 89, 89, 93, 93, 98, 98, 98, 98, 101, 101, 111, 111, 114, 114, 115, 115, 129, 129, 129, 129, 134, 134, 141, 141, 142, 142, 148, 148, 151, 151, 158, 158, 170, 170, 170, 170, 176, 176, 179, 179, 179, 179, 180, 180, 204, 204, 204, 204, 208, 208, 209, 209, 222, 222, 225, 225, 240, 240, 241, 241, 253, 253, 412, 412, 427, 427, 436, 436, 445, 445, 447, 447, 466, 466]}, "(ζ, ζ, 0)": {"ζ = 0": [0, 0, 0, 47, 47, 47, 80, 81, 81, 87, 87, 87, 91, 91, 91, 95, 95, 95, 101, 101, 113, 113, 113, 113, 113, 113, 119, 125, 125, 125, 129, 129, 129, 129, 129, 155, 155, 161, 161, 161, 161, 161, 161, 169, 169, 169, 173, 173, 173, 182, 182, 182, 188, 207, 207, 207, 209, 209, 217, 217, 217, 220, 227, 227, 227, 229, 229, 229, 235, 240, 240, 240, 409, 409, 409, 409, 409, 409, 459, 460, 460, 460, 474, 474], "ζ = 1/2*": [30, 33, 53, 54, 58, 66, 71, 82, 85, 86, 87, 89, 92, 92, 94, 99, 100, 102, 102, 104, 105, 109, 110, 111, 116, 119, 127, 128, 130, 133, 134, 135, 138, 138, 140, 141, 145, 149, 152, 152, 157, 160, 161, 170, 171, 172, 176, 177, 178, 182, 183, 188, 190, 192, 193, 195, 199, 202, 210, 211, 214, 215, 218, 225, 232, 234, 238, 239, 241, 241, 244, 249, 412, 415, 416, 421, 423, 435, 442, 450, 454, 461, 466, 468], "ζ = 1": [18, 18, 61, 61, 62, 62, 85, 85, 89, 89, 89, 89, 93, 93, 98, 98, 98, 98, 101, 101, 111, 111, 114, 114, 115, 115, 129, 129, 129, 129, 134, 134, 141, 141, 142, 142, 148, 148, 151, 151, 158, 158, 170, 170, 170, 170, 176, 176, 179, 179, 179, 179, 180, 180, 204, 204, 204, 204, 208, 208, 209, 209, 222, 222, 225, 225, 240, 240, 241, 241, 253, 253, 412, 412, 427, 427, 436, 436, 445, 445, 447, 447, 466, 466]}, "(ζ, ζ, ζ)": {"ζ = 0": [0, 0, 0, 47, 47, 47, 80, 81, 81, 87, 87, 87, 91, 91, 91, 95, 95, 95, 101, 101, 113, 113, 113, 113, 113, 113, 119, 125, 125, 125, 129, 129, 129, 129, 129, 155, 155, 161, 161, 161, 161, 161, 161, 169, 169, 169, 173, 173, 173, 182, 182, 182, 188, 207, 207, 207, 209, 209, 217, 217, 217, 220, 227, 227, 227, 229, 229, 229, 235, 240, 240, 240, 409, 409, 409, 409, 409, 409, 459, 460, 460, 460, 474, 474], "ζ = 1/4*": [31, 31, 45, 45, 47, 59, 73, 78, 78, 87, 89, 89, 92, 92, 94, 98, 98, 100, 100, 101, 110, 110, 110, 115, 115, 115, 123, 126, 126, 126, 132, 134, 134, 138, 138, 147, 147, 150, 153, 156, 156, 161, 161, 170, 170, 173, 174, 174, 179, 183, 183, 186, 190, 199, 200, 200, 210, 210, 211, 212, 212, 213, 220, 227, 227, 234, 238, 238, 239, 239, 241, 242, 409, 411, 411, 416, 419, 419, 453, 456, 456, 461, 471, 471], "ζ = 1/2": [35, 35, 52, 62, 62, 66, 66, 67, 87, 91, 92, 92, 92, 93, 93, 97, 97, 101, 101, 102, 107, 109, 109, 110, 117, 117, 127, 130, 130, 134, 134, 138, 138, 140, 140, 144, 144, 145, 150, 159, 159, 162, 162, 170, 170, 172, 174, 174, 178, 182, 184, 184, 185, 185, 188, 202, 203, 209, 210, 210, 214, 214, 220, 228, 228, 236, 236, 236, 244, 244, 244, 245, 409, 412, 412, 429, 434, 434, 443, 446, 446, 462, 469, 469]}}, "density_of_states": {"bin_width_cm-1": 25, "percent_of_modes": [1, 3, 5, 13, 10, 14, 10, 11, 9, 9, 1, 0, 0, 0, 0, 0, 5, 4, 5]}, "mean_frequency_cm-1": 189, "mean_frequency_by_element_cm-1": {"Zr": 175, "Pt": 97, "N": 432}, "debye_temperature_of_the_mean_frequency_K": 363, "widest_gap_cm-1": 156, "branch_groups": [{"branches": 72, "range_cm-1": [0, 253], "kinetic_energy_percent": {"Zr": 66, "Pt": 33}}, {"branches": 12, "range_cm-1": [409, 474], "kinetic_energy_percent": {"N": 98}}], "zero_point_energy_meV_per_atom": 35.2, "vibrational_free_energy_meV_per_atom": {"50 K": 35, "100 K": 31, "200 K": 12, "298 K": -17, "600 K": -148, "1000 K": -380}, "vibrational_entropy_J_per_K_mol_atoms": {"50 K": 3.6, "100 K": 11.2, "200 K": 23.8, "298 K": 32.6, "600 K": 49.2, "1000 K": 61.8}, "isochoric_heat_capacity_J_per_K_mol_atoms": {"50 K": 7.1, "100 K": 15.0, "200 K": 20.9, "298 K": 22.9, "600 K": 24.4, "1000 K": 24.7}, "isochoric_specific_heat_at_298_K_J_per_g_K": 0.208, "mean_on_site_force_constant_N_per_m": {"Zr": 178, "Pt": 123, "N": 156}, "rms_displacement_along_one_axis_at_298_K_Å": {"Zr": 0.071, "Pt": 0.085, "N": 0.071}, "rms_displacement_along_one_axis_at_0_K_Å": {"Zr": 0.035, "Pt": 0.032, "N": 0.054}}, "structure": {"origin_choice": 2, "cell": {"a": 12.514}, "sites": [["Zr", "16c", 0, 0, 0], ["Zr", "48f", 0.4427, 0.125, 0.125], ["Pt", "32e", 0.2194, 0.2194, 0.2194], ["N", "16d", 0.5, 0.5, 0.5]], "relaxed_in": "r²SCAN", "starting_structure": "a calculated one from the Materials Project"}, "ground_state": {"method": "r²SCAN", "program": "dft", "energy_above_hull_meV_per_atom": 1, "magnetic_order": "none"}, "notes_on_the_results": {"notes": ["The zone's boundary is listed only where a wave doubles the cell. The softest mode there has 72% of its kinetic energy on Pt and 28% on Zr."]}, "run_times": {"this_property": ["r²SCAN single point (28 atoms, 128 k-points): 47 s on 4 vCPUs (Intel Xeon).", "r²SCAN single point, 33 runs: from 37 s (28 atoms, 128 k-points) to 16 min (56 atoms, 256 k-points) on 16 vCPUs, summing to 3.1 h.", "phonopy, phonon spectrum and thermal properties from given force constants (28 atoms): 2 s on 4 vCPUs (AMD EPYC).", "phonopy, phonon density of states from given force constants (28 atoms): 1 s on 4 vCPUs (AMD EPYC).", "phonopy, phonon dispersion from given force constants (28 atoms): 2 s on 4 vCPUs (AMD EPYC).", "Together these used 49 vCPU-hours."]}}